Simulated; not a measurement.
{"formula": "Tl2CuVCl6", "space_group": "P-3m1", "property": "effective masses", "method": {"name": "r²SCAN+U+rVV10 without spin–orbit coupling or phonons, as the bare bands' conductivity masses, averaged over each edge's carriers at 300 K", "program": "Our DFT code and BoltzTraP2 26.3.1"}, "notes": ["A carrier's mass is the harmonic mean over directions.", "The distance to the next band is the least at one k-point, among the states within 0.1 eV of the edge.", "A density-of-states mass is that of one band with both spins which would hold as many carriers.", "The moments are held in their order, which a real crystal may have lost at 300 K. Another order, even of nearly the same energy, can halve or double a heavy mass.", "These masses can depend strongly on the U, and with the same U two codes differed by a quarter in one of our tests. Real carriers in such a crystal may hop as small polarons, which are left out.", "The remaining notes are on the crystal's structure and ground state.", "r²SCAN binds monovalent Cu in halides too weakly against divalent Cu and the metal, by 0.3 to 0.5 eV for each Cu atom in our tests against measurement. So it makes the real CuCl, CuBr and CuI unstable, and halides with less Cu too stable.", "In our tests on five chlorides and bromides, the gap in r²SCAN with a U was up to 1.5 eV too narrow.", "r²SCAN+U+rVV10 can choose the wrong magnetic order, or give one to a crystal that really has none."], "caution": "Some of these results are doubtful; see the notes after them.", "values": {"electron_mass_mₑ": 2.3, "electron_masses_by_direction_mₑ": {"in the ab plane": 2.4, "along c": 2.1}, "electron_density_of_states_mass_mₑ": 1.1, "effective_density_of_conduction_states_at_300_K_per_cm3": 3e+19, "conduction_bottom_at": "A", "distance_to_the_next_conduction_band_of_its_spin_eV": 1.8, "distance_to_the_conduction_bottom_of_the_other_spin_eV": 1.36, "hole_mass_mₑ": 12, "hole_masses_by_direction_mₑ": {"in the ab plane": 10, "along c": 16}, "hole_density_of_states_mass_mₑ": 12, "effective_density_of_valence_states_at_300_K_per_cm3": 9.9e+20, "valence_top_at": "M", "distance_to_the_next_valence_band_of_its_spin_eV": 0.0, "distance_to_the_valence_top_of_the_other_spin_eV": 0.11}, "structure": {"cell": {"a": 6.876, "c": 5.762}, "sites": [["Tl", "2d", "1/3", "2/3", 0.2667], ["Cu", "1a", 0, 0, 0], ["V", "1b", 0, 0, 0.5], ["Cl", "6i", 0.1652, 0.8348, 0.7381]], "relaxed_in": "r²SCAN+U+rVV10 (U = 1 eV on V)", "starting_structure": "a calculated one, made by putting other elements into a structure from the Materials Project or the Crystallography Open Database and relaxing it with the learned potential PET-OMat"}, "ground_state": {"method": "r²SCAN+U+rVV10", "program": "our DFT code", "energy_above_hull_meV_per_atom": 8, "magnetic_order": "ferromagnetic", "kind_of_order_is_decided_in_this_method": false}, "repeats": [{"of": "a calculation of effective masses", "report": ["Carrier masses, on the structure that our DFT code relaxed, by BoltzTraP2 on VASP's bands in r²SCAN+U+rVV10 without spin–orbit coupling, whose gap is 0.25 eV. They are averaged over the carriers in all of a band edge's valleys at 300 K, with one relaxation time.", "Electrons, whose edge lies at A: 2.25 mₑ in the ab plane and 2.10 along c, with a harmonic mean of 2.20. Their density-of-states mass, that of one band with both spins which would hold as many carriers as all their valleys do, is 1.13 mₑ. At the edge's own wavevector, the next band of its spin lies 2.20 eV higher. Among the states within 0.1 eV of the edge, that vertical distance falls to about 1.83 eV. The other spin's edge lies about 1.26 eV higher.", "Holes, whose edge lies at M: 10.4 mₑ in the ab plane and 15.1 along c, with a harmonic mean of 11.6. Their density-of-states mass, that of one band with both spins which would hold as many carriers as all their valleys do, is 11.1 mₑ. At the edge's own wavevector, the next band of its spin lies 0.21 eV lower. Among the states within 0.1 eV of the edge, that vertical distance falls to zero. The other spin's edge lies about 0.11 eV lower.", "Each run chooses its own uniform k-mesh, which here has 252 points, so part of any difference from another run may be the mesh's.", "These masses can depend strongly on the U, and with the same U two codes differed by a quarter in one of our tests. Real carriers in such a crystal may hop as small polarons, which are left out.", "VASP can't search for the lowest filling of the d orbitals, so it was started from the one that our DFT code found, and kept that."], "run_times": {"this_calculation": ["Our DFT code, r²SCAN+U+rVV10 single point, 5 runs (10 atoms, spin-polarised): from 14 s (36 k-points, light settings) to 30 s (180 k-points) on 4 vCPUs (Intel Xeon), summing to 97 s.", "Our DFT code, r²SCAN+U+rVV10 search for the lowest filling of the orbitals, 2 runs (10 atoms, 18 k-points, spin-polarised, light settings): 22 s to 3.8 min each on 4 vCPUs (Intel Xeon).", "BoltzTraP2, band interpolation and Boltzmann transport (10 atoms, 5 bands, 188 irreducible k-points): 5 s on 4 vCPUs (Intel Xeon)."]}}], "notes_on_the_results": {"notes": ["The gap of these bands, 0.20 eV, is well under HSE06's, 1.68, but HSE06 can overstate the gaps of such compounds, so either may be the nearer.", "The real crystal may be a metal, without these band edges.", "The remaining notes are on the crystal's structure and ground state.", "The magnetic order is undecided, since the lowest states are too close to rank with confidence.", "The gap depends on the order: in r²SCAN+U+rVV10 and on the same k-points, another state, with opposed spins and no net moment, has a gap that is 0.09 eV wider."], "on_the_method": {"known_error": "We have no test on magnets or on bands as narrow as its holes', whose masses depend strongly on the functional and the U, and whose real carriers often hop as small polarons."}}, "run_times": {"this_property": ["Our DFT code, r²SCAN+U+rVV10 single point with band energies, 6 runs (10 atoms, 180 k-points, spin-polarised): from 6 s (bands at 37 k-points) to 56 s (bands at 178 k-points) on 16 vCPUs, summing to 2.6 min.", "BoltzTraP2, band interpolation and Boltzmann transport (10 atoms, 5 bands, 188 irreducible k-points): 4 s on 4 vCPUs (Intel Xeon).", "Together these used 42 vCPU-minutes."]}}